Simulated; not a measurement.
{"formula": "YAu2Si2", "space_group": "I4/mmm", "property": "orbital make-up of the electronic states", "method": {"name": "r²SCAN, with Löwdin's projections of the states", "program": "our DFT code", "known_error": "In our tests on 61 crystals, our DFT code and VASP agreed within 0.05 eV on a centre and 1 point on a share nine times in ten, but another choice of orbitals often changes a share by 10 to 60% of itself, and typically moves a centre by 0.1 eV, or by 0.3 for an early metal's d and 0.7 for a metal's p."}, "notes": ["Our DFT code projects the states on free atoms' orbitals, made orthogonal by Löwdin's method, and our own script averages over energy, so counts and shares are approximate.", "A shell's centre is the mean energy of the middle 80% of its filled states, over all its element's atoms, and its marks are the means around their 10% and 90% points. Its count includes its share of the bonds, so a formally empty shell has one too.", "Energies are from the Fermi level, and states are counted down to −12 eV, or −17 for Y 4d and Si 3p. A shell may have gaps between its marks, so its centre is a mean and needn't be a level. Weight in a distant band can pull a mark far out, and the centre too.", "Densities of states are of both spins, and are converged to about 5%, except beside narrow peaks and in dips. Those at the Fermi level are averaged over about 0.1 eV, so beside a steep edge they take in its tail.", "The rest of the states lies in shells that aren't named, such as most elements' outer s, or in no orbital, as between the atoms. Most metals' empty p shells aren't projected on, so their neighbours' counts and shares take in part of that weight.", "The d shell of Y is wide enough to take in part of the neighbours' states, so its weight in the filled states and at the Fermi level can be too high.", "These states are calculated without spin–orbit coupling, which would split Au 5d."], "structure": {"cell": {"a": 4.248, "c": 10.183}, "sites": [["Y", "2a", 0, 0, 0], ["Au", "4d", 0, 0.5, 0.25], ["Si", "4e", 0, 0, 0.3875]], "relaxed_in": "r²SCAN", "starting_structure": "a calculated one from the Materials Project"}, "values": {"filled_shells": {"Y 4d": {"electrons_per_atom": 2.2, "centre_eV": -3.03, "lower_mark_eV": -8.5, "upper_mark_eV": -0.5}, "Au 5d": {"electrons_per_atom": 9.6, "centre_eV": -5.91, "lower_mark_eV": -7.6, "upper_mark_eV": -3.7}, "Si 3p": {"electrons_per_atom": 3.2, "centre_eV": -4.4, "lower_mark_eV": -8.1, "upper_mark_eV": -1.1}}, "states_at_the_fermi_level_per_eV_per_atom": 0.23, "mean_states_per_eV_per_atom_in_ranges_from_the_fermi_level": {"−1.5 to 0 eV": 0.31, "−0.3 to 0 eV": 0.26, "0 to 0.3 eV": 0.2, "0 to 1.5 eV": 0.29}, "shares_at_the_fermi_level_percent": {"Si 3p": 37, "Y 4d": 33, "Au 5d": 13, "the rest": 18}, "states_at_the_fermi_level_per_eV_per_atom_of_its_element": {"Y 4d": 0.38, "Au 5d": 0.074, "Si 3p": 0.21}}, "ground_state": {"method": "r²SCAN", "program": "our DFT code", "energy_above_hull_meV_per_atom": 7, "magnetic_order": "none"}, "notes_on_the_results": {"notes": ["Within 1.5 eV of the Fermi level the density of states, per eV and atom and averaged over about 0.1 eV, is highest (0.47) at the upper end of that range. Within 1.5 eV of the Fermi level it is lowest (0.18) at +0.35 eV."]}, "run_times": {"this_property": ["Our DFT code, r²SCAN single point with density of states (5 atoms, 9×9×9 k-mesh, 17×17×17 k-mesh for the density of states): 13 s on 4 vCPUs (AMD EPYC)."]}}